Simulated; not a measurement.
{"formula": "VTc", "space_group": "Pm-3m", "property": "surface energy and work function", "of": {"face": "(1 1 1)", "terminations": ["Tc, with V at 0.87 Å beneath it as cut", "V, with Tc at 0.87 Å beneath it as cut"]}, "method": {"name": "r²SCAN on a slab", "program": "dft", "known_error": "In our r²SCAN tests, work functions were 0.2 eV too low on average and up to 0.7 (37 faces of 16 crystals), and five elements' mean surface energies within 21% of measurement; compounds' are untested."}, "notes": ["The surface stress is rough: in our test on one face of a metal, it went from 0.8 to 1.9 N/m with the mesh and the thickness.", "The cut breaks 38.3 V–Tc (2.60 Å), 19.2 Tc–Tc (3.01 Å) and 19.2 V–V (3.01 Å) bonds per nm², for the two new faces together.", "The slab's two sides differ, so its energy and stress are their means, and any pair of numbers is in the order of the terminations.", "The slab is bare and stoichiometric. A learned potential (PET-OMat) chose its cut and starting positions, from which r²SCAN relaxed it, with its middle held. A reconstruction may have been missed, and no other thickness was tried."], "structure": {"cell": {"a": 3.006}, "sites": [["V", "1a", 0, 0, 0], ["Tc", "1b", 0.5, 0.5, 0.5]], "relaxed_in": "r²SCAN", "starting_structure": "a measured one from the Crystallography Open Database", "slab": {"atoms": 18, "thickness_A": 15.6, "surface_cell": {"a": 4.25, "b": 4.25, "gamma": 60.0}}}, "values": {"mean_surface_energy_J_per_m2": 3.48, "work_function_eV": [4.07, 3.93], "mean_tensile_surface_stress_averaged_over_directions_N_per_m": 2.5, "outer_atoms_move_out_from_slab_middle_A": [{"Tc": -0.22}, {"V": -0.22}]}, "ground_state": {"method": "r²SCAN", "program": "dft", "energy_above_hull_meV_per_atom": 0, "magnetic_order": "none"}, "notes_on_the_results": {"notes": ["Another cut of this face gives 3.49 J/m²."]}, "run_times": {"this_property": ["The learned potential PET-OMat, first guess at the structure, which DFT may not use (2 atoms): 15 s on 4 vCPUs (Intel Xeon).", "The learned potential PET-OMat, screening and relaxations of candidate slabs, 3 runs (at most 112 atoms): from 14 s to 39 s (both of those: 1 face) on 16 vCPUs, summing to 78 s.", "r²SCAN relaxation in a fixed cell (14 atoms, 108 k-points, cell with vacuum, 4 steps): 64 s on 4 vCPUs (Intel Xeon Platinum 8259CL).", "r²SCAN single point, 3 runs: from 9 s (2 atoms, 7,128 k-points) to 55 s (14 atoms, 234 k-points, cell with vacuum) on 4 vCPUs (AMD EPYC), summing to 86 s.", "r²SCAN relaxation in a fixed cell (10 atoms, 144 k-points, cell with vacuum, 4 steps): 48 s on 4 vCPUs (Intel Xeon).", "r²SCAN relaxation in a fixed cell, 2 runs (cell with vacuum): 14 s (18 atoms, 81 k-points, 5 steps) and 47 s (36 atoms, 45 k-points, 7 steps) on 16 vCPUs (Intel Xeon).", "r²SCAN single point, 3 runs: from 41 s (2 atoms, 6,422 k-points) to 1.9 min (4 atoms, 3,952 k-points) on 4 vCPUs (Intel Xeon), summing to 3.7 min.", "r²SCAN single point, 2 runs (cell with vacuum): 43 s (18 atoms, 169 k-points) and 93 s (36 atoms, 104 k-points) on 16 vCPUs (Intel Xeon).", "Together these used 1.7 vCPU-hours.", "These runs were for 4 cuts of its faces together."]}}